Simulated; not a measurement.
{"formula": "Ag2GaAlS4", "space_group": "I-4", "property": "point defect", "of": {"defect": "Si on Al's site"}, "method": {"name": "r²SCAN supercell at one k-point, searched from several starting structures in PBEsol, corrected for its size, and set against HSE06's band edges", "program": "VASP 6.6.1, with our DFT code for the band edges and the permittivity, and pydefect 0.10.1 for the correction", "known_error": "Twenty donors' levels were 0.15 eV from measured ones on average, but the seven deeper than 0.1 eV were 0.4 off and the worst 1.4; formation energies were 0.5 eV off for Schottky and Frenkel pairs, nearly all in halides, and a like calculation of neutral oxygen vacancies was 0.8 eV off."}, "notes": ["Charges from +1 to −1 were calculated, in a supercell of 48 atoms whose images lie 10.5 Å apart. There, at one mean-value k-point, away from Γ, VASP relaxed nine defect structures with PBEsol, and then, with r²SCAN, the best at each charge that the defect held. A relaxation stops, often at its first step in the second functional, once it is predicted to gain under 4 meV more in the first or 8 meV in the second, and that gain is counted. One that runs out of steps may have up to 50 meV left. The size correction (after Kumagai and Oba) uses a static permittivity of 8.2 to 8.3 by axis.", "The remaining notes are on the crystal's structure and ground state.", "r²SCAN puts Cu's and Ag's filled d levels too high, so such a compound's gap is typically 0.6 to 1.1 eV too narrow, and can close."], "caution": "Some of these results are doubtful; see the notes after them.", "structure": {"cell": {"a": 5.745, "c": 10.36}, "sites": [["Ag", "2a", 0, 0, 0], ["Ag", "2c", 0, 0.5, 0.25], ["Ga", "2b", 0, 0, 0.5], ["Al", "2d", 0, 0.5, 0.75], ["S", "8g", 0.2078, 0.2514, 0.6262]], "relaxed_in": "r²SCAN", "starting_structure": "a calculated one from the Open Quantum Materials Database"}, "values": {"host_band_gap_eV": 2.71, "stable_charges": null, "transition_levels": [{"charges": "+1/0", "above_valence_band_eV": null, "below_conduction_band_eV": null}, {"charges": "0/-1", "above_valence_band_eV": null, "below_conduction_band_eV": null}], "formation_energy_with_fermi_level_at_valence_band_top_eV": {"+1": -0.94, "0": null, "-1": 4.31}, "formation_energy_with_fermi_level_in_mid_gap_eV": 0.42, "growth_for_these_energies": {"favours_the_defect": "most", "chemical_potentials_from_elements_at_0_K_eV": {"Si": -1.17, "Al": -2.54}, "in_equilibrium_with": ["elemental Ag", "solid AgGaS₂ from the Materials Project", "solid SiS₂ from the Materials Project"]}, "unpaired_electrons": {"+1": 0, "0": 1, "-1": 0}}, "ground_state": {"method": "r²SCAN", "program": "our DFT code", "energy_above_hull_meV_per_atom": 1, "magnetic_order": "none"}, "notes_on_the_results": {"notes": ["Aligned by the mean electrostatic potential, HSE06's valence-band top lies 0.52 eV below r²SCAN's, and its conduction-band bottom 0.17 eV above r²SCAN's, whose gap is 2.02 eV with the supercell's settings. Unless it is said below, a deep level stays put while those edges move, so its depth changes by that edge's shift.", "The charges' crossing (+1/−1) lies 2.62 eV above the valence-band top.", "At a charge of +1, it has 4 S at 2.15 Å, where Al had 4 S at 2.26 Å. At a charge of −1, it has 3 S at 2.27 Å and 1 Ag at 2.62 Å, where Al had 4 S at 2.26 Å (of which 1 S is now 3.66 Å away), and lies 1.5 Å off the site. At a charge of 0 the defect has the localised electron. 37% of its orbital is on one Ga, with 39% in all on four S nearby. The Ga's 4 bonds to S, of 2.27 to 2.36 Å, lengthen by between 0.13 and 0.17 Å.", "These energies put the crystal 1 meV per atom above its competing phases of other formulas, which is within the functional's error, so it is taken as level with them, which narrows the chemical potentials' range or fixes them.", "These further numbers aren't settled. The distortion that traps the electron costs 0.67 eV, so that its light would peak at 1.92 eV.", "At a charge of 0 the electron is loosely trapped. In our tests such ones came out up to 1.1 eV deeper than in HSE06, so that charge's energy and levels aren't settled.", "These numbers aren't settled, and are only for information. The charges that came out stable are +1, 0 and −1. With the Fermi level at the valence-band top, the formation energy came out at 1.66 eV at a charge of 0. A localised carrier's energy is from an orbital of the distorted cell without it, and moves with its band edge from r²SCAN to HSE06. Counted from the valence-band top, the runs put the level (+1/0) at 2.59 eV and the level (0/−1) at 2.65 eV.", "With the Fermi level less than 0.94 eV above the valence-band top its energy is below zero, so it would form until it had pushed the Fermi level back.", "Only the nearest neighbours are listed, so longer bonds may be left out. HSE06 often makes so wide a gap too narrow, by a few tenths of an eV or, in the widest, by over 2 eV, so levels may lie further from one edge or both than is given, and one just inside the true gap may be missed. The edges' error also passes into the formation energies of charged states, and of those with a shallow or localised carrier."]}, "run_times": {"this_property": ["Our DFT code, r²SCAN single point (8 atoms, 4×4×4 k-mesh): 5 s on 4 vCPUs (Intel Xeon 6975P-C).", "Our DFT code, HSE06 single point with band energies (8 atoms, 4×4×4 k-mesh, bands at 2 k-points): 46 s on 16 vCPUs (AMD EPYC).", "Our DFT code, r²SCAN single point with band energies (8 atoms, 5×5×5 k-mesh, bands at 4 k-points): 10 s on 4 vCPUs (AMD EPYC).", "Our DFT code, r²SCAN DFPT Γ-point phonons, permittivity and Born charges with their ground state (8 atoms, 5×5×5 k-mesh, further k-points of its own for the field's response): 37 s on 16 vCPUs (AMD EPYC).", "pydefect, finite-size charge corrections, 14 runs: 2 to 3 s each on 4 vCPUs, summing to 30 s.", "Its runs, timed or not, include those on the perfect crystal, and any on an element, but not those behind its hull of competing phases."]}}